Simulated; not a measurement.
{"about": "The threshold displacement energy is the least kinetic energy that one atom of a crystal has to be given for a defect to be left behind. It decides which ions and electrons damage the crystal in plasma etching, ion implantation and electron microscopy, and it depends strongly on the direction of the kick.", "case": "Sb, bonded to 4 Al, in AlSb (zinc blende structure), kicked in one direction (random direction 5, along [0.75 0.4 1], 54° from pointing at a bonded neighbour)", "series": ["Displacing Sb, bonded to 4 Al, in AlSb (zinc blende structure), as the kick's direction (indexed in cubic axes) changes", "Displacing an atom X, bonded to 4 A, in crystals AX of the zinc blende structure, with the kick's direction fixed (random direction 5, along [0.75 0.4 1], 54° from pointing at a bonded neighbour), as the crystal changes"], "method": "Born–Oppenheimer molecular dynamics in r²SCAN, in VASP (plane waves to 300 eV, the PAW files Al, Sb, one mean-value k-point, no spin, and Gaussian smearing of 0.1 eV), in a cell of 144 atoms at the lattice constants of r²SCAN. One atom of the relaxed crystal is given the kick, and our own velocity Verlet integrator moves the atoms on VASP's forces. Friction on the half of the atoms that lie farthest from the kick stands in for the rest of the crystal. A trajectory ends once every atom is back on a site of its own element, though not necessarily its first one, or once the damage has stopped changing. What is left is then relaxed, and counts as damage if an atom is still out of place and the cell lies over 0.5 eV above the perfect one. The kick is raised in strides of 20%, or more while no atom gets far, and the first stride that leaves damage is halved. Where an atom first went over 1.8 bonds and came back, at under two thirds of the threshold, the kicks 9.5% on either side are tried too.", "limits": "The nuclei are classical and start at rest, with no thermal or zero-point motion, which would blur the threshold. The electrons stay in their lowest state without spin, so excited states and doping play no part. The cell as a whole is neutral, though a vacancy and an interstitial in it can take opposite charges. Damage counts as lasting if it's still there at the end, however small the barrier to its healing, so much of it may not survive at room temperature. A stronger kick doesn't always leave more damage, and a narrow window of damage can be missed between the kicks that were tried, or below them.", "tests_of_the_method": "The cell's size, the friction and the rules for ending a trajectory were tested without DFT, on 180 thresholds in eight classical models of Si, diamond, SiC, GaN, CdTe, quartz and MgO, against longer runs in cells of about 4,000 atoms with no friction, and with the damage relaxed in both. Of the thresholds for any damage, 60% were the same and 86% within 20%, but 8% differed by over a factor of 1.5, and those for a vacancy and an interstitial did about as well. In the same models a search in steps of 9.5% found a lower window of damage in a tenth of the cases, a median 30% lower. The PAW files' errors at short range are from two free atoms' energy in r²SCAN, in VASP at 400 eV, less that with all electrons, in PySCF. Of 24 relaxed vacancy–interstitial pairs that were drawn at random (in Al2O3, AlN, GaAs, Ge, MgO, Si3N4, SiC, SiGe, SiO2), and run for 0.5 ps at about 250 K, 24 lasted. ", "lab_check": "In tetrahedral semiconductors this method passed its check against measurements. It sets r²SCAN's least threshold for a vacancy and an interstitial, over 10 to 16 directions, against one study's least threshold for each atom, as measured by irradiation with electrons: Si in Si, 10.4 against 12.9 eV (−19%, Loferski and Rappaport, Phys. Rev. 111, 432 (1958)); Ge in Ge, 9.52 against 14.5 eV (−34%, Loferski and Rappaport, Phys. Rev. 111, 432 (1958)); C in diamond, 31.1 against 35 eV (−11%, Phys. Rev. B 14, 3690 (1976)); C in SiC (3C), 18 against 21 eV (−14%, Limoge, C. R. Physique 9, 370 (2008)); As in GaAs, 10.4 against 10 eV (+4%, Barry et al., IEEE Trans. Nucl. Sci. 37, 1726 (1990)); P in InP, 10.4 against 8 eV (+30%, Massarani and Bourgoin, Phys. Rev. B 34, 2470 (1986)); Ga in GaN, 23.7 against 19 eV (+25%, IEEE Trans. Nucl. Sci. (2002)). The median error is 19%, against a pass mark of 25%. Of the 13 pairs whose measured values differ by a factor of 1.5 or more, 11 are in the right order, against a mark of 80%, and the error in their log ratios is 32% of those ratios' size, against a mark of 50%. Our rule for an empty site was changed after InP's first results had been seen. That is 7 of the 14 atoms that were planned, and the rest were left out for their cost and their little use in chips. Indium in InP wasn't among them, as its two measurements disagree (3 to 4 eV, and 6.7), but our 10.4 eV is at least 55% over both, and with 6.7 the pairs' order would just miss its mark. Our damage may be among any element and has to last only a picosecond or less, whereas a measurement is put down to one element, and sees only defects that last far longer.", "crystal_in_r²SCAN": {"name": "AlSb (zinc blende structure)", "axes_in_which_directions_are_indexed_Å": {"a": [6.181, 0.0, 0.0], "b": [0.0, 6.181, 0.0], "c": [0.0, 0.0, 6.181]}, "volume_per_atom_Å³": 29.52, "masses_Da": {"Al": 26.98, "Sb": 121.76}, "shortest_distance_between_the_supercell's_images_Å": 18.0, "the_struck_atom's_bonds_Å": {"Al": [2.68, 2.68, 2.68, 2.68]}, "the_struck_atom's_Bader_charge": -1.7, "mean_Bader_charges": {"Al": 1.7, "Sb": -1.7}}, "direction": {"name": "random direction 5, along [0.75 0.4 1], 54° from pointing at a bonded neighbour", "unit_vector": [0.57, 0.306, 0.762], "atoms_near_its_line": [{"element": "Al", "ahead_Å": 0.18, "aside_Å": 2.67}, {"element": "Al", "ahead_Å": 0.77, "aside_Å": 2.56}, {"element": "Al", "ahead_Å": 1.59, "aside_Å": 2.16}, {"element": "Sb", "ahead_Å": 4.12, "aside_Å": 1.46}, {"element": "Al", "ahead_Å": 4.89, "aside_Å": 1.54}]}, "threshold_displacement_energy_in_r²SCAN": {"for_any_lasting_damage": {"eV": 15.0, "between_eV": [14.3, 15.7]}, "for_a_vacancy_and_an_interstitial": {"eV": 31.1, "between_eV": [29.7, 32.6]}, "about": "Each is the middle of the two kicks that it lies between. The second needs an empty site: one that is left over when as many sites as possible are each given an atom of their own, within 0.8 of their shortest bond, or 0.65 for an atom of another element that has a nearer site. The second is usually sought up to three times the first, or 153 eV. The first also counts switched bonds and swapped atoms, if they cost over 0.5 eV. Either counts damage among any of the crystal's elements, and not only the struck one."}, "kicks_tried_in_r²SCAN": [{"kick_eV": 6.91, "outcome": "no damage: the crystal healed", "farthest_move_of_the_struck_atom_Å": 2.26, "most_kinetic_energy_of_another_atom_eV": 1.4, "fs": 319, "steps": 71, "drift_in_energy_as_percent_of_the_kick": 0.5}, {"kick_eV": 8.29, "outcome": "no damage: the crystal healed", "farthest_move_of_the_struck_atom_Å": 2.52, "most_kinetic_energy_of_another_atom_eV": 1.5, "fs": 347, "steps": 78, "drift_in_energy_as_percent_of_the_kick": 0.4}, {"kick_eV": 9.95, "outcome": "no damage: the crystal healed", "farthest_move_of_the_struck_atom_Å": 2.85, "most_kinetic_energy_of_another_atom_eV": 1.9, "fs": 406, "steps": 93, "drift_in_energy_as_percent_of_the_kick": 0.4}, {"kick_eV": 11.9, "outcome": "no damage: the crystal healed", "farthest_move_of_the_struck_atom_Å": 3.32, "most_kinetic_energy_of_another_atom_eV": 1.7, "fs": 699, "steps": 154, "drift_in_energy_as_percent_of_the_kick": 0.0}, {"kick_eV": 14.3, "outcome": "no damage: the crystal healed", "farthest_move_of_the_struck_atom_Å": 4.36, "most_kinetic_energy_of_another_atom_eV": 2.2, "fs": 828, "steps": 182, "drift_in_energy_as_percent_of_the_kick": -0.3}, {"kick_eV": 15.7, "outcome": "damage with no empty site (atoms between sites or sharing one: 1 Al and 1 Sb)", "farthest_move_of_the_struck_atom_Å": 5.55, "most_kinetic_energy_of_another_atom_eV": 2.5, "stored_energy_eV": 3.76, "fs": 1656, "steps": 353, "drift_in_energy_as_percent_of_the_kick": -0.3}, {"kick_eV": 17.2, "outcome": "damage with no empty site (atoms on another element's site: 1 Al and 1 Sb)", "farthest_move_of_the_struck_atom_Å": 5.64, "most_kinetic_energy_of_another_atom_eV": 2.8, "stored_energy_eV": 3.97, "fs": 1621, "steps": 347, "drift_in_energy_as_percent_of_the_kick": -0.4}, {"kick_eV": 20.6, "outcome": "damage with no empty site (atoms between sites or sharing one: 1 Al and 1 Sb; atoms on another element's site: 1 Al and 1 Sb)", "farthest_move_of_the_struck_atom_Å": 6.37, "most_kinetic_energy_of_another_atom_eV": 3.5, "stored_energy_eV": 5.54, "fs": 1836, "steps": 397, "drift_in_energy_as_percent_of_the_kick": -0.5}, {"kick_eV": 24.8, "outcome": "no damage: the crystal healed, after 2 Sb atoms had changed places", "farthest_move_of_the_struck_atom_Å": 7.07, "most_kinetic_energy_of_another_atom_eV": 4.4, "fs": 1148, "steps": 269, "drift_in_energy_as_percent_of_the_kick": -0.3}, {"kick_eV": 29.7, "outcome": "no damage: the crystal healed, after 2 Sb atoms had changed places", "farthest_move_of_the_struck_atom_Å": 8.96, "most_kinetic_energy_of_another_atom_eV": 5.2, "fs": 1576, "steps": 370, "drift_in_energy_as_percent_of_the_kick": -0.5}, {"kick_eV": 32.6, "outcome": "damage (empty sites: 1 Sb; atoms between sites or sharing one: 1 Al and 1 Sb)", "farthest_move_of_the_struck_atom_Å": 9.73, "most_kinetic_energy_of_another_atom_eV": 5.7, "stored_energy_eV": 6.81, "fs": 2184, "steps": 499, "drift_in_energy_as_percent_of_the_kick": -0.5}, {"kick_eV": 35.7, "outcome": "damage (empty sites: 1 Al; atoms between sites or sharing one: 1 Al; atoms on another element's site: 1 Al and 1 Sb)", "farthest_move_of_the_struck_atom_Å": 9.74, "most_kinetic_energy_of_another_atom_eV": 6.2, "stored_energy_eV": 7.19, "fs": 2317, "steps": 527, "drift_in_energy_as_percent_of_the_kick": -0.6}], "course_of_the_weakest_damaging_kick_in_r²SCAN": {"kick_eV": 15.7, "columns": ["fs", "the struck atom's distance from its site, Å", "its kinetic energy, eV", "the cell's potential energy, eV"], "rows": [[7.46, 0.37, 15.19, 0.5], [12.07, 0.59, 14.54, 1.11], [16.79, 0.82, 13.79, 1.75], [24.11, 1.15, 12.68, 2.56], [34.36, 1.6, 11.28, 3.68], [51.29, 2.26, 8.05, 6.92], [77.75, 3.01, 3.33, 9.14], [116.59, 3.69, 1.53, 9.97], [174.41, 4.41, 0.77, 12.3], [257.19, 5.11, 0.57, 12.48], [383.8, 5.44, 0.23, 10.89], [573.72, 5.34, 0.06, 10.13], [861.04, 5.05, 0.45, 8.33], [1292.0, 4.6, 0.21, 6.81]], "highest_potential_energy": {"eV": 12.93, "as_percent_of_the_kick": 82, "fs": 228.0, "the_struck_atom's_distance_from_its_site_Å": 4.9}, "most_kinetic_energy_of_another_atom": {"element": "Sb", "eV": 2.51, "fs": 92.4}, "closest_approaches_Å": {"Al–Al": 2.34, "Al–Sb": 2.22, "Sb–Sb": 2.39}, "error_of_the_PAW_files_for_two_free_atoms_that_close_as_percent_of_the_kick": {"Sb–Sb": 0.0}}, "what_it_leaves_in_r²SCAN": {"kick_eV": 15.7, "the_struck_atom_ends": "on another site of its own element, 4.5 Å from its start", "empty_sites": [], "atoms_out_of_place": 2, "those_atoms": [{"atom": "another Sb (number 57)", "moved_Å": 2.79, "nearest_site": "Al", "from_that_site_Å": 1.46, "neighbours_Å": [["Al", 2.57], ["Al", 2.85], ["Sb", 2.86], ["Sb", 2.87]]}, {"atom": "another Al (number 56)", "moved_Å": 2.24, "nearest_site": "Sb", "from_that_site_Å": 1.37, "neighbours_Å": [["Sb", 2.57], ["Al", 2.57], ["Al", 2.57], ["Sb", 2.85]]}], "atoms_that_took_a_like_atom's_site": 1, "stored_energy_eV": 3.76, "stored_as_percent_of_the_kick": 24}, "what_the_weakest_kick_that_empties_a_site_leaves_in_r²SCAN": {"kick_eV": 32.6, "the_struck_atom_ends": "sharing a site of Al with an atom of Al, 8.3 Å from its start", "empty_sites": [{"element": "Sb", "from_the_struck_atom's_site_Å": 4.37}], "atoms_out_of_place": 2, "those_atoms": [{"atom": "the struck Sb (number 1)", "moved_Å": 8.32, "nearest_site": "Al", "from_that_site_Å": 1.68, "from_the_nearest_empty_site_or_its_periodic_image_Å": 4.66, "shares_that_site_with_number": 118, "neighbours_Å": [["Al", 2.53], ["Sb", 2.81], ["Sb", 2.83], ["Al", 3.12]]}, {"atom": "another Al (number 118)", "moved_Å": 1.04, "nearest_site": "Al", "from_that_site_Å": 1.04, "from_the_nearest_empty_site_or_its_periodic_image_Å": 6.11, "shares_that_site_with_number": 1, "neighbours_Å": [["Sb", 2.53], ["Sb", 2.57], ["Sb", 2.61]]}], "atoms_that_took_a_like_atom's_site": 1, "stored_energy_eV": 6.81, "stored_as_percent_of_the_kick": 21}, "energies_by_method": {"about": "Single points in VASP, without spin, on the r²SCAN structures from the kick of 15.7 eV, each less the perfect cell's energy in the same method. They show how far the methods agree on the energies behind the threshold, and aren't thresholds themselves.", "potential_energy_of_its_highest_frame": {"r²SCAN": {"eV": 12.93}, "PBEsol": {"eV": 10.6, "percent_over_r²SCAN": -18.0}, "RPBE": {"eV": 11.11, "percent_over_r²SCAN": -14.1}, "HSE06": {"eV": 13.34, "percent_over_r²SCAN": 3.1}, "with_other_settings": {"r²SCAN on four k-points": {"eV": 12.89, "percent_over_r²SCAN": -0.4}, "r²SCAN at 500 eV, with the PAW files Al_GW, Sb_d_GW": {"eV": 13.0, "percent_over_r²SCAN": 0.5}}, "the_methods_agree_on_its_sign": true}, "energy_stored_in_the_relaxed_damage": {"r²SCAN": {"eV": 3.76}, "PBEsol": {"eV": 3.23, "percent_over_r²SCAN": -14.2}, "RPBE": {"eV": 3.34, "percent_over_r²SCAN": -11.2}, "HSE06": {"eV": 3.84, "percent_over_r²SCAN": 2.2}, "with_other_settings": {"r²SCAN on four k-points": {"eV": 3.74, "percent_over_r²SCAN": -0.6}, "r²SCAN at 500 eV, with the PAW files Al_GW, Sb_d_GW": {"eV": 3.8, "percent_over_r²SCAN": 0.9}}, "the_methods_agree_on_its_sign": true}, "spin": "In r²SCAN, a start from parallel moments on the atoms around the damage finds no lower state with spin."}, "projectiles_from_r²SCAN's_threshold_for_any_damage": {"about": "The least energy with which each could hand a free atom of this element 15.0 eV, in one head-on collision. These aren't a real ion's thresholds: it loses energy on its way in and pushes on several atoms at once, but in a compound can hand on more by way of another element's atom.", "ions_eV": {"H": 461.0, "He": 122.0, "B": 50.1, "F": 32.1, "Ar": 20.2, "As": 15.9, "Xe": 15.0}, "electron_keV": 543.0}, "doubts": ["Some of these results are doubtful; see the notes after them."], "structures": {"about": "Lengths are in Å, positions are Cartesian, and atoms are counted from 0.", "primitive_cell": {"symbols": ["Al", "Sb"], "cell": [[0.0, 3.0907, 3.0907], [3.0907, 0.0, 3.0907], [3.0907, 3.0907, 0.0]], "positions": [[0.0, 0.0, 0.0], [1.5453, 1.5453, 1.5453]]}, "struck_atom_of_the_primitive_cell": 1, "supercell_in_primitive_vectors": [[-5, 2, 2], [-2, 5, -1], [2, 1, -5]], "struck_atom_of_the_supercell": {"number": 1, "starts_at": [16.999, -10.817, -1.545]}, "supercell_after_the_kick_of_15.7_eV": {"symbols": ["Al", "Sb", "Al", "Sb", "Al", "Sb", "Al", "Sb", "Al", "Sb", "Al", "Sb", "Al", "Sb", "Al", "Sb", "Al", "Sb", "Al", "Sb", "Al", "Sb", "Al", "Sb", "Al", "Sb", "Al", "Sb", "Al", "Sb", "Al", "Sb", "Al", "Sb", "Al", "Sb", "Al", "Sb", "Al", "Sb", "Al", "Sb", "Al", "Sb", "Al", "Sb", "Al", "Sb", "Al", "Sb", "Al", "Sb", "Al", "Sb", "Al", "Sb", "Al", "Sb", "Al", "Sb", "Al", "Sb", "Al", "Sb", "Al", "Sb", "Al", "Sb", "Al", "Sb", "Al", "Sb", "Al", "Sb", "Al", "Sb", "Al", "Sb", "Al", "Sb", "Al", "Sb", "Al", "Sb", "Al", "Sb", "Al", "Sb", "Al", "Sb", "Al", "Sb", "Al", "Sb", "Al", "Sb", "Al", "Sb", "Al", "Sb", "Al", "Sb", "Al", "Sb", "Al", "Sb", "Al", "Sb", "Al", "Sb", "Al", "Sb", "Al", "Sb", "Al", "Sb", "Al", "Sb", "Al", "Sb", "Al", "Sb", "Al", "Sb", "Al", "Sb", "Al", "Sb", "Al", "Sb", "Al", "Sb", "Al", "Sb", "Al", "Sb", "Al", "Sb", "Al", "Sb", "Al", "Sb", "Al", "Sb"], "cell": [[12.3627, -9.272, -9.272], [12.3627, -9.272, 9.272], [-12.3627, -9.272, 9.272]], "positions": [[15.48, -12.45, -2.89], [20.23, -10.65, 1.51], [15.32, -15.46, 0.01], [16.8, -13.72, 1.36], [15.44, -18.54, 3.08], [16.99, -16.92, 4.55], [18.44, -15.29, 2.92], [20.05, -13.89, 4.57], [15.47, -21.64, 6.19], [17.01, -20.08, 7.72], [9.24, -9.22, -6.19], [10.82, -7.73, -4.63], [9.25, -12.34, -3.1], [10.8, -10.81, -1.55], [12.38, -9.29, -3.07], [13.96, -7.84, -1.47], [9.25, -15.45, -0.01], [10.78, -13.92, 1.56], [12.31, -12.37, 0.01], [13.74, -10.8, 1.65], [9.34, -18.52, 3.01], [10.82, -17.01, 4.64], [12.34, -15.46, 3.1], [13.84, -13.93, 4.7], [15.31, -12.39, 3.11], [16.97, -10.85, 4.59], [9.46, -21.66, 6.04], [10.86, -20.09, 7.71], [12.4, -18.54, 6.18], [13.93, -17.0, 7.74], [15.45, -15.46, 6.18], [16.99, -13.9, 7.72], [9.29, -24.68, 9.3], [10.87, -23.18, 10.82], [6.15, -9.23, -3.14], [7.7, -7.71, -1.57], [3.12, -15.48, 0.03], [4.66, -13.97, 1.6], [6.18, -12.38, 0.02], [7.72, -10.8, 1.54], [9.24, -9.26, -0.03], [10.78, -7.72, 1.53], [3.13, -18.6, 3.2], [4.75, -17.2, 4.83], [6.18, -15.55, 3.19], [7.72, -13.9, 4.64], [9.25, -12.35, 3.09], [10.75, -10.81, 4.69], [12.25, -9.24, 3.16], [13.91, -7.74, 4.63], [6.63, -18.64, 6.28], [7.87, -16.87, 7.79], [9.34, -15.37, 6.16], [10.84, -13.86, 7.76], [12.35, -12.32, 6.21], [13.91, -10.78, 7.73], [4.13, -20.99, 8.63], [6.66, -20.66, 8.3], [9.46, -18.42, 9.27], [10.94, -16.92, 10.86], [0.04, -12.35, 0.0], [1.58, -10.84, 1.57], [3.11, -9.28, 0.02], [4.63, -7.72, 1.56], [6.17, -6.18, -0.01], [7.71, -4.65, 1.55], [0.03, -15.47, 3.12], [1.6, -13.98, 4.68], [3.11, -12.41, 3.13], [4.64, -10.82, 4.65], [6.18, -9.26, 3.11], [7.73, -7.71, 4.67], [3.14, -15.56, 6.25], [4.65, -13.92, 7.72], [6.19, -12.36, 6.2], [7.71, -10.81, 7.77], [9.24, -9.26, 6.23], [10.82, -7.7, 7.75], [3.11, -18.75, 9.37], [4.6, -17.02, 10.79], [6.17, -15.45, 9.29], [7.72, -13.91, 10.83], [9.27, -12.35, 9.31], [10.82, -10.79, 10.85], [6.13, -18.54, 12.33], [7.73, -17.04, 13.88], [0.07, -6.12, 0.0], [1.57, -4.58, 1.57], [3.1, -3.06, 0.0], [4.64, -1.53, 1.55], [-3.08, -12.39, 3.05], [-1.55, -10.83, 4.62], [0.04, -9.28, 3.11], [1.55, -7.72, 4.65], [3.09, -6.17, 3.1], [4.6, -4.61, 4.65], [-3.12, -15.44, 6.14], [-1.55, -13.94, 7.71], [0.02, -12.4, 6.17], [1.56, -10.82, 7.7], [3.11, -9.26, 6.19], [4.6, -7.68, 7.75], [6.14, -6.15, 6.17], [7.86, -4.6, 7.56], [0.02, -15.5, 9.25], [1.57, -13.93, 10.77], [3.11, -12.36, 9.25], [4.63, -10.81, 10.81], [6.16, -9.24, 9.27], [7.68, -7.66, 10.8], [3.1, -15.46, 12.35], [4.64, -13.91, 13.9], [6.17, -12.35, 12.36], [7.71, -10.79, 13.89], [3.11, -18.55, 15.43], [4.65, -17.01, 16.99], [0.01, 0.02, 0.04], [1.6, 1.51, 1.61], [-3.09, -6.19, 3.08], [-1.58, -4.62, 4.62], [0.02, -3.06, 3.14], [1.6, -1.61, 4.75], [-6.21, -12.36, 6.15], [-4.66, -10.86, 7.72], [-3.12, -9.32, 6.17], [-1.61, -7.78, 7.72], [-0.11, -6.24, 6.15], [1.38, -4.73, 7.71], [-3.09, -12.4, 9.26], [-1.52, -10.85, 10.77], [-0.01, -9.3, 9.23], [1.49, -7.77, 10.83], [-3.1, -15.45, 12.36], [-1.41, -13.97, 13.82], [0.07, -12.36, 12.3], [1.57, -10.83, 13.91], [0.05, -15.47, 15.47], [1.58, -13.92, 17.02], [-6.17, -6.19, 6.17], [-4.64, -4.63, 7.71], [-6.17, -9.28, 9.27], [-4.64, -7.73, 10.81], [-6.2, -12.38, 12.35], [-4.49, -10.88, 13.78]]}}, "notes_on_the_results": {"doubts": ["At 20.6 eV a site would count as empty if an atom could fill one only from 0.05 bonds nearer, so the threshold for a vacancy may rest on our rule for an empty site."]}, "run_times": ["r²SCAN relaxation of the crystal's own cell in VASP (2 atoms): 74 s on 16 vCPUs (Intel Xeon).", "r²SCAN relaxation in VASP (144 atoms): 1,142 s on 32 vCPUs (AMD EPYC).", "a leg of a r²SCAN trajectory in VASP, 36 runs (144 atoms): 271 to 3,688 s each on 32 vCPUs (AMD EPYC, Intel Xeon).", "r²SCAN relaxation after a trajectory, in VASP, 5 runs (144 atoms): 377 to 1,109 s each on 32 vCPUs (AMD EPYC, Intel Xeon).", "single points in VASP (r²SCAN, PBEsol, RPBE), 3 runs (144 atoms): 152 to 185 s each on 32 vCPUs (AMD EPYC, Intel Xeon).", "single point in VASP (r²SCAN), 7 runs (144 atoms): 260 to 1,655 s each on 32 vCPUs (AMD EPYC, Intel Xeon).", "single points in VASP (r²SCAN, HSE06), 3 runs (144 atoms): 1,514 to 1,848 s each on 32 vCPUs (AMD EPYC, Intel Xeon).", "r²SCAN single point in VASP, with Bader's charges by critic2 (144 atoms): 187 s on 32 vCPUs (AMD EPYC)."]}